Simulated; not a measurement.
{"material": "amorphous In₄₃Zn₂₈Ga₂₀Hf₉ oxide", "family": "amorphous oxide semiconductors", "design": {"base": "In", "second": "Hf", "second_percent": 9, "third": "Zn", "third_percent": 28, "fourth": "Ga", "fourth_percent": 20}, "nominal_atomic_percent": {"Ga": 8.32, "Hf": 3.74, "In": 17.88, "O": 58.42, "Zn": 11.64}, "method": "One cell of this glass, which learned potentials quenched from the melt and DFT then relaxed. One cell's values scatter about the glass's. Springs kept the hot anions from pairing. So fast a quench leaves more disorder than a real glass has, and the composition may really crystallise or unmix. VASP then calculated the cells in r²SCAN+rVV10 at one k-point, without spin. A cell counts as relaxed if no force is over 0.15 eV/Å. A learned potential proposes how the ions follow a strain or a field, and directions in which it slides are pinned. That can leave one cell's modulus a fifth too high. The moduli are Voigt's averages, an upper bound. Neighbours are counted within 1.32 times the cation's usual distance to its three nearest anions, and their means are over the cations. The mean bond length averages each kind of bond's median. The formation energy is from the elements' crystals and molecules, whose runs had their own cutoff and k-meshes, with no correction. The electrons' responses are plain r²SCAN's. ε∞ is from our DFT code, by perturbation theory on a 3×3×3 mesh, with the cells as VASP had relaxed them. The ions' part of κ is VASP's, with Born charges from a finite field at one k-point. The spectrum is VASP's, of independent electrons on a 3×3×3 mesh, with the empty bands raised by HSE06's shift. Tauc's line is fitted where α is 30,000 to 200,000 per cm, and no gap is given where it ends well below the cells' lowest transitions. The index is at 633 nm, from our DFT code's ε∞, with that spectrum's dispersion.", "check_against_measurements": {"summary": "Against measurements on dense films and bulk glasses of oxides and oxynitrides, this method's mean error, and its root-mean-square error in a change, were: density 1% low and 5% (45 cases); Young's modulus 18% low and 21% (29 cases); index 1% high and 3% (34 cases); dielectric constant κ 3% low and 37% (76 cases); Tauc gap 13% low and 23% (31 cases, and 1 with no value). Over amorphous materials of all sorts, they were 1% high and 2% for 50 bond lengths, and 1% high and 13% for 53 coordination numbers. No formation energy or thermal conductivity was compared. Those cases had ε∞ from VASP's finite field at one k-point, so the index and κ with our DFT code's ε∞ haven't been compared with measurements.", "properties": {"density": {"bar": "met", "least_change_taken_as_resolved": "12%"}, "Young's modulus": {"bar": "missed, with an error in a change of 21% (23% among films), against a bar of 11% and 64% for predicting no change", "least_change_taken_as_resolved": "26%"}, "refractive index": {"bar": "missed, with an error in a change of 4.1% among films, against a bar of 3.5% and 19% for predicting no change", "least_change_taken_as_resolved": "7%"}, "dielectric constant κ": {"bar": "missed, with an error in a change of 37% (45% among films), against a bar of 15% and 90% for predicting no change", "least_change_taken_as_resolved": "57%"}, "mean bond length": {"bar": "missed, with an error in a change of 2.7% among films, against a bar of 2% and 22% for predicting no change", "least_change_taken_as_resolved": "4%"}, "mean coordination number": {"bar": "missed, with an error in a change of 13% (15% among films), against a bar of 10% and 69% for predicting no change", "least_change_taken_as_resolved": "17%"}}}, "atoms_in_the_cell": {"Ga": 8, "Hf": 4, "In": 18, "O": 58, "Zn": 11}, "density_g_per_cm3": 6.445, "youngs_modulus_gpa": 103.408, "mean_coordination": 4.976, "mean_bond_length_angstrom": 2.062, "formation_energy_ev_per_atom": -1.985, "static_dielectric_constant": 14.271, "refractive_index": 2.084, "bulk_modulus_gpa": 89.92, "shear_modulus_gpa": 39.519, "electronic_dielectric_constant": 4.142, "hse06_gap_between_levels_at_gamma_ev": 2.428, "failures": [], "structure_from_the_learned_potential": {"cubic_cell_side_angstrom": 10.902, "positions_angstrom": {"Ga": [[5.991, 6.65, 7.831], [4.618, 1.083, 7.85], [0.082, 1.084, 0.396], [3.374, 3.899, 4.031], [9.282, 8.745, 4.397], [3.034, 8.215, 8.241], [8.32, 3.142, 0.903], [0.561, 6.029, 9.419]], "Hf": [[0.106, 5.79, 4.828], [5.272, 6.355, 2.136], [1.495, 8.793, 5.253], [8.948, 6.548, 1.938]], "In": [[4.26, 0.268, 5.076], [2.319, 0.877, 2.66], [9.328, 7.674, 7.285], [10.139, 3.87, 7.104], [1.423, 6.439, 1.977], [3.423, 6.079, 10.352], [1.451, 0.405, 8.048], [4.154, 9.051, 2.591], [10.447, 0.66, 5.393], [5.532, 2.761, 2.348], [8.421, 5.825, 9.647], [5.287, 0.593, 0.101], [8.097, 2.934, 4.662], [0.241, 3.324, 2.765], [7.321, 10.686, 3.068], [6.4, 8.271, 10.362], [5.528, 3.817, 9.843], [7.508, 5.975, 4.982]], "O": [[5.639, 0.146, 6.625], [9.781, 10.547, 10.805], [1.021, 10.677, 1.382], [10.824, 9.755, 4.113], [4.404, 7.27, 3.722], [6.54, 1.003, 1.69], [1.662, 2.46, 1.394], [7.143, 6.22, 2.867], [9.317, 6.949, 4.063], [9.17, 5.769, 6.341], [1.424, 5.53, 0.059], [5.715, 8.267, 1.393], [5.341, 5.569, 0.225], [1.048, 4.738, 6.406], [0.32, 1.966, 6.948], [0.221, 7.488, 6.13], [6.555, 10.266, 9.962], [7.39, 2.663, 10.264], [9.878, 2.242, 1.324], [7.516, 7.592, 8.585], [8.638, 9.185, 6.025], [8.502, 0.555, 7.956], [3.908, 0.617, 9.434], [3.689, 10.644, 1.27], [8.351, 3.006, 6.742], [6.448, 4.172, 5.014], [6.422, 7.299, 6.108], [10.669, 7.769, 1.38], [7.542, 3.258, 2.601], [8.421, 0.809, 4.657], [3.275, 7.176, 1.325], [10.182, 4.752, 9.007], [5.61, 2.633, 7.999], [2.163, 6.572, 8.582], [8.257, 7.518, 0.229], [1.759, 4.636, 3.616], [10.002, 3.842, 4.58], [4.551, 4.549, 2.814], [8.624, 4.963, 0.644], [3.075, 1.028, 6.741], [10.252, 7.428, 9.174], [10.533, 5.373, 2.538], [1.296, 1.33, 9.909], [3.483, 3.629, 5.83], [4.679, 7.625, 9.073], [4.513, 5.762, 6.982], [0.675, 10.182, 6.519], [6.724, 5.095, 8.633], [2.756, 10.062, 3.995], [4.598, 2.599, 0.448], [3.951, 1.979, 3.644], [3.38, 4.136, 9.319], [1.336, 7.255, 3.925], [0.99, 1.731, 4.167], [8.622, 9.173, 2.709], [5.544, 10.091, 3.87], [2.033, 9.475, 9.102], [3.18, 8.467, 6.425]], "Zn": [[9.904, 8.623, 10.638], [10.598, 9.555, 2.144], [2.619, 2.829, 10.615], [8.321, 10.86, 9.695], [7.489, 10.644, 6.567], [2.771, 4.954, 7.412], [5.357, 3.962, 6.561], [1.834, 2.596, 5.887], [4.526, 7.241, 5.584], [7.614, 2.261, 8.298], [2.46, 10.442, 10.681]]}}, "structure_relaxed_by_dft": {"cubic_cell_side_angstrom": 10.87, "positions_angstrom": {"Ga": [[5.977, 6.664, 7.801], [4.584, 1.074, 7.837], [0.057, 1.076, 0.364], [3.378, 3.897, 4.039], [9.265, 8.696, 4.384], [3.009, 8.226, 8.221], [8.305, 3.137, 0.892], [0.574, 5.975, 9.403]], "Hf": [[0.128, 5.765, 4.823], [5.279, 6.337, 2.128], [1.485, 8.787, 5.242], [8.935, 6.549, 1.935]], "In": [[4.227, 0.23, 5.08], [2.316, 0.897, 2.663], [9.318, 7.674, 7.275], [10.084, 3.857, 7.088], [1.454, 6.408, 1.971], [3.443, 6.086, 10.294], [1.406, 0.424, 8.039], [4.094, 9.006, 2.566], [10.363, 0.651, 5.408], [5.514, 2.739, 2.357], [8.407, 5.806, 9.607], [5.278, 0.607, 0.101], [8.058, 2.895, 4.62], [0.24, 3.319, 2.77], [7.248, 10.524, 3.021], [6.389, 8.247, 10.35], [5.534, 3.814, 9.814], [7.494, 5.936, 4.99]], "O": [[5.614, 0.138, 6.615], [9.762, 10.515, 10.73], [1.024, 10.676, 1.371], [10.787, 9.739, 4.103], [4.358, 7.222, 3.693], [6.517, 0.972, 1.711], [1.717, 2.517, 1.447], [7.133, 6.197, 2.873], [9.298, 6.893, 4.063], [9.138, 5.752, 6.366], [1.465, 5.466, 0.066], [5.738, 8.283, 1.432], [5.373, 5.598, 0.198], [1.037, 4.718, 6.408], [0.284, 1.966, 6.935], [0.223, 7.463, 6.113], [6.535, 10.239, 9.936], [7.384, 2.623, 10.22], [9.863, 2.239, 1.326], [7.503, 7.59, 8.56], [8.621, 9.164, 6.004], [8.512, 0.527, 7.883], [3.884, 0.582, 9.422], [3.686, 10.634, 1.282], [8.302, 2.986, 6.688], [6.406, 4.145, 4.981], [6.412, 7.304, 6.07], [10.679, 7.741, 1.356], [7.516, 3.258, 2.585], [8.343, 0.762, 4.619], [3.286, 7.187, 1.288], [10.154, 4.697, 9.003], [5.595, 2.615, 7.993], [2.157, 6.567, 8.556], [8.243, 7.501, 0.23], [1.752, 4.648, 3.652], [9.95, 3.851, 4.567], [4.52, 4.54, 2.773], [8.591, 4.961, 0.641], [3.04, 1.013, 6.728], [10.232, 7.377, 9.152], [10.517, 5.359, 2.513], [1.282, 1.397, 9.878], [3.472, 3.616, 5.845], [4.667, 7.636, 9.046], [4.503, 5.766, 6.955], [0.636, 10.143, 6.523], [6.711, 5.086, 8.584], [2.72, 10.034, 3.976], [4.605, 2.614, 0.444], [3.957, 1.973, 3.67], [3.399, 4.142, 9.283], [1.335, 7.254, 3.906], [0.962, 1.722, 4.17], [8.617, 9.068, 2.668], [5.491, 9.998, 3.882], [1.971, 9.458, 9.093], [3.183, 8.484, 6.4]], "Zn": [[9.905, 8.598, 10.597], [10.617, 9.511, 2.15], [2.596, 2.89, 10.613], [8.288, 10.837, 9.635], [7.455, 10.62, 6.491], [2.768, 4.932, 7.391], [5.353, 3.954, 6.561], [1.807, 2.594, 5.866], [4.516, 7.232, 5.549], [7.588, 2.218, 8.244], [2.457, 10.429, 10.657]]}}, "run_times": ["r²SCAN response to a field in our DFT code, 4 runs (98 to 101 atoms): 31 to 38 s each on one H100."]}